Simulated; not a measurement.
{"formula": "AgRuF5", "space_group": "C2/c", "property": "orbital make-up of the electronic states", "method": {"name": "r²SCAN, with Löwdin's projections of the states", "program": "our DFT code", "known_error": "In our tests on 61 crystals, our DFT code and VASP agreed within 0.05 eV on a centre and 1 point on a share nine times in ten, but another choice of orbitals often changes a share by 10 to 60% of itself, and typically moves a centre by 0.1 eV, or by 0.3 for an early metal's d and 0.7 for a metal's p."}, "notes": ["Our DFT code projects the states on free atoms' orbitals, made orthogonal by Löwdin's method, and our own script averages over energy, so counts and shares are approximate.", "A shell's centre is the mean energy of the middle 80% of its filled states, over all its element's atoms, and its marks are the means around their 10% and 90% points. Its count includes its share of the bonds, so a formally empty shell has one too.", "What a shell has below the lowest energy that is counted, as in the 2s bands of N, O and F, is left out, so its count can be short.", "Energies are from the valence-band top, and states are counted down to −12 eV. A shell may have gaps between its marks, so its centre is a mean and needn't be a level. Weight in a distant band can pull a mark far out, and the centre too.", "The shares of the highest filled and the lowest empty state are means over any states that are degenerate with them. Those within 0.3 eV can differ, since a flatter band nearby can outweigh that state.", "The rest of the states lies in shells that aren't named, such as most elements' outer s, or in no orbital, as between the atoms. Most metals' empty p shells aren't projected on, so their neighbours' counts and shares take in part of that weight.", "The remaining notes are on the crystal's structure and ground state.", "r²SCAN can choose the wrong magnetic order, or give one to a crystal that really has none."], "caution": "The crystal's structure or ground state is in some doubt; see the notes after the results.", "structure": {"cell": {"a": 9.015, "b": 6.755, "c": 7.583, "beta": 111.43}, "sites": [["Ag", "4e", 0, 0.4711, 0.25], ["Ru", "4a", 0, 0, 0], ["F", "4e", 0, 0.0874, 0.25], ["F", "8f", 0.0519, 0.2776, 0.9847], ["F", "8f", 0.2158, 0.0645, 0.6117]], "relaxed_in": "r²SCAN", "starting_structure": "a calculated one from the Alexandria database"}, "values": {"filled_shells": {"Ag 4d": {"electrons_per_atom": 9.9, "centre_eV": -1.0, "lower_mark_eV": -2.4, "upper_mark_eV": -0.5}, "Ru 4d": {"electrons_per_atom": 5.6, "centre_eV": -3.79, "lower_mark_eV": -7.4, "upper_mark_eV": -0.4}, "F 2p": {"electrons_per_atom": 5.5, "centre_eV": -4.87, "lower_mark_eV": -7.1, "upper_mark_eV": -2.8}}, "shares_within_0.3_eV_of_the_valence_band_top_percent": {"Ru 4d": 47, "Ag 4d": 26, "F 2p": 25, "the rest": 3}, "shares_within_0.3_eV_of_the_conduction_band_bottom_percent": {"Ru 4d": 73, "F 2p": 24, "Ag 4d": 1, "the rest": 2}, "shares_of_the_highest_filled_state_percent": {"Ru 4d": 40, "Ag 4d": 32, "F 2p": 27, "the rest": 2}, "shares_of_the_lowest_empty_state_percent": {"Ru 4d": 74, "F 2p": 23, "Ag 4d": 1, "the rest": 2}}, "ground_state": {"method": "r²SCAN", "program": "our DFT code", "energy_above_hull_meV_per_atom": 15, "magnetic_order": "antiferromagnetic"}, "notes_on_the_results": {"notes": ["The remaining notes are on the crystal's structure and ground state.", "The crystal lies 15 meV per atom above another structure of this formula, one built by analogy with a form of AgGeF₅, in space group C2/c too but with its atoms arranged differently.", "Without a U, the gap in r²SCAN of a compound with moments on an open d shell can be several times too narrow.", "The ground state leaves out spin–orbit coupling, which is strong on Ru, and can change or remove the moments, and with them the order and any gap."]}, "run_times": {"this_property": ["Our DFT code, r²SCAN single point with density of states (14 atoms, 144 k-points, 968-point k-mesh for the density of states, spin-polarised): 90 s on 16 vCPUs (AMD EPYC)."]}}